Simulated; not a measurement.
{"formula": "Li8TaNb7O24", "space_group": "R3", "property": "surface energy and band edges", "of": {"face": "(1 0 -1 1)", "terminations": ["4 Li, with 4 O at 0.35 Å, 4 O at 1.80 Å and 4 Nb at 2.11 Å beneath it as cut", "4 O, with TaNb3 at 0.64 Å beneath it as cut"]}, "method": {"name": "r²SCAN on a slab", "program": "dft"}, "notes": ["The cut breaks 21.3 Li–O (2.04 to 2.26 Å), 5.3 Nb–O (2.13 to 2.14 Å) and 1.8 Ta–O (2.10 Å) bonds per nm², for the two new faces together.", "The slab's two sides differ, so its energy and stress are their means, and any pair of numbers is in the order of the terminations.", "The slab is bare and stoichiometric. A learned potential (PET-OMat) chose its cut.", "The values leave out spin–orbit coupling.", "The remaining notes are on the crystal's structure and ground state.", "In a wide-gap oxide of Ti, V, Nb, Ta, Mo or W, the gap in r²SCAN is typically 0 to 15% below the measured edge of absorption, by our tests."], "caution": "Some of these results are doubtful; see the notes after them.", "values": {"mean_surface_energy_J_per_m2": null, "ionisation_energy_eV": null, "electron_affinity_eV": null}, "structure": {"cell": {"a": 10.274, "c": 13.874}, "sites": [["Li", "3a", 0, 0, 0], ["Li", "3a", 0, 0, 0.4978], ["Li", "9b", 0.0001, 0.4999, 0.4984], ["Li", "9b", 0.1666, 0.8326, 0.3323], ["Ta", "3a", 0, 0, 0.7836], ["Nb", "3a", 0, 0, 0.2802], ["Nb", "9b", 0.0021, 0.5017, 0.281], ["Nb", "9b", 0.1666, 0.8334, 0.1135], ["O", "9b", 0.0222, 0.1717, 0.2171], ["O", "9b", 0.022, 0.3508, 0.7168], ["O", "9b", 0.0225, 0.6721, 0.2174], ["O", "9b", 0.0237, 0.8515, 0.7173], ["O", "9b", 0.1494, 0.4777, 0.217], ["O", "9b", 0.1497, 0.6719, 0.7173], ["O", "9b", 0.1616, 0.0185, 0.8834], ["O", "9b", 0.1615, 0.1445, 0.3839]], "relaxed_in": "r²SCAN", "starting_structure": "an ordered model of a disordered alloy, made by putting other elements into a structure from the Materials Project or the Crystallography Open Database and relaxing it with the learned potential PET-OMat", "slab": {"atoms": 120, "thickness_A": 22.5, "surface_cell": {"a": 7.52, "b": 7.52, "gamma": 93.8}}}, "ground_state": {"method": "r²SCAN", "program": "dft", "energy_above_hull_meV_per_atom": 0, "magnetic_order": "none"}, "notes_on_the_results": {"notes": ["As cut, the slab has an electric field inside, from a polar cut or from charge that passes between its sides, and it wasn't relaxed. Another termination of this face needn't have one. Such a field tilts a slab's levels, and makes its energy depend on its thickness. So its figures are unreliable, and none is given as a value."], "on_the_method": {"known_error": "None applies, since it gives no value."}}, "run_times": {"this_property": ["The learned potential PET-OMat, first guess at the structure, which DFT may not use (40 atoms): 31 s on 4 vCPUs (AMD EPYC).", "The learned potential PET-OMat, screening and relaxations of candidate slabs, 8 runs: from 11 s (at most 128 atoms) to 12 min (at most 200 atoms, 6 faces) on 16 vCPUs, summing to 40 min.", "r²SCAN single point, 24 runs: from 19 s (40 atoms, 48 k-points) to 11 min (120 atoms, 64 k-points, cell with vacuum) on 16 vCPUs (AMD EPYC), summing to 70 min.", "r²SCAN single point, 4 runs (40 atoms): from 33 s to 44 s (both of those: 36 k-points) on 4 vCPUs (AMD EPYC), summing to 2.5 min.", "r²SCAN single point, 2 runs (240 atoms, 32 k-points, cell with vacuum): 11 to 14 min each on 32 vCPUs (AMD EPYC).", "r²SCAN relaxation in a fixed cell, 6 runs (cell with vacuum): from 2.3 min (160 atoms, 4 k-points, 8 steps) to 5.0 min (240 atoms, 4 k-points, 10 steps) on 16 vCPUs (AMD EPYC), summing to 21 min.", "r²SCAN single point with band energies, 3 runs (cell with vacuum): from 3.5 min (160 atoms, 6 k-points, bands at 17 k-points) to 7.5 min (240 atoms, 4 k-points, bands at 14 k-points) on 16 vCPUs (AMD EPYC), summing to 17 min.", "r²SCAN single point with band energies (40 atoms, 3×3×3 k-mesh, bands at 1 k-point): 15 s on 4 vCPUs (AMD EPYC).", "HSE06 single point with band energies (40 atoms, 3×3×3 k-mesh, bands at 3 k-points): 1.9 min on 16 vCPUs (AMD EPYC).", "HSE06 single point, 3 runs (cell with vacuum): from 41 min (120 atoms, 4 k-points) to 72 min (160 atoms, 2 k-points) on 32 vCPUs, summing to 2.7 h.", "Together these used 139 vCPU-hours.", "These runs were for 8 cuts of its faces together."]}}